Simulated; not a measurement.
{"formula": "Ru2FeSn", "space_group": "Fm-3m", "property": "surface energy and work function", "of": {"face": "(1 1 1)", "terminations": ["half a plane of Ru, with Fe at 0.89 Å beneath it as cut", "half a plane of Ru, with Sn at 0.89 Å beneath it as cut"]}, "method": {"name": "r²SCAN on a slab", "program": "dft", "known_error": "In our r²SCAN tests on four faces of Fe and Ni, work functions were 0.25 to 1.0 eV too low, and Fe's mean surface energy matched measurement; other magnets' are untested."}, "notes": ["The slab was started in the crystal's magnetic order, and no other was tried at the face.", "The surface stress is rough: in our test on one face of a metal, it went from 0.8 to 1.9 N/m with the mesh and the thickness.", "The moments are sizes, for each element's outermost atoms, however deep those lie. Each is within a sphere whose radius is about 0.4 of its atom's shortest bond, so a change in that bond at the face changes the value by that alone.", "The cut leaves half of one plane on each side, and a face that ends in a whole plane can have very different values.", "The cut breaks 18.1 Fe–Sn (3.09 Å), 18.1 Ru–Fe (2.68 Å), 18.1 Ru–Ru (3.09 Å) and 18.1 Ru–Sn (2.68 Å) bonds per nm², for the two new faces together.", "The slab's two sides differ, so its energy and stress are their means, and any pair of numbers is in the order of the terminations.", "The slab is bare and stoichiometric. A learned potential (PET-OMat) chose its cut and starting positions, from which r²SCAN relaxed it, with its middle held. A reconstruction may have been missed, and no other thickness was tried.", "The values leave out spin–orbit coupling.", "The remaining notes are on the crystal's structure and ground state.", "r²SCAN can give a metal moments that are too large, or that the real one lacks, and can choose the wrong order."], "structure": {"cell": {"a": 6.184}, "sites": [["Ru", "8c", 0.25, 0.25, 0.25], ["Fe", "4a", 0, 0, 0], ["Sn", "4b", 0.5, 0.5, 0.5]], "relaxed_in": "r²SCAN", "starting_structure": "a measured one from the Crystallography Open Database", "slab": {"atoms": 24, "thickness_A": 10.7, "surface_cell": {"a": 4.37, "b": 7.57, "gamma": 90.0}}}, "values": {"mean_surface_energy_J_per_m2": 2.34, "work_function_eV": [3.96, 4.39], "mean_tensile_surface_stress_averaged_over_directions_N_per_m": 2.0, "outer_atoms_move_out_from_slab_middle_A": [{"Ru": -0.17}, {"Ru": -0.35}], "moment_within_spheres_of_topmost_atoms_μB": [{"Ru": 1.66, "Fe": 3.32}, {"Ru": 1.44, "Fe": 3.26}], "their_moment_within_spheres_in_the_crystal_μB": [{"Ru": 0.56, "Fe": 3.35}, {"Ru": 0.56, "Fe": 3.35}]}, "ground_state": {"method": "r²SCAN", "program": "dft", "energy_above_hull_meV_per_atom": 0, "magnetic_order": "ferromagnetic"}, "notes_on_the_results": {"notes": ["Another cut of this face gives 2.43 J/m², as the mean of its two sides.", "Another cut of this face gives 2.48 J/m²."]}, "run_times": {"this_property": ["The learned potential PET-OMat, first guess at the structure, which DFT may not use (4 atoms): 10 s on 4 vCPUs (AMD EPYC).", "The learned potential PET-OMat, screening and relaxations of candidate slabs, 3 runs (at most 96 atoms): from 19 s (1 face) to 75 s (8 faces) on 16 vCPUs (AMD EPYC), summing to 1.9 min.", "r²SCAN relaxation in a fixed cell, 6 runs (spin-polarised, cell with vacuum): from 21 s (12 atoms, 81 k-points, 5 steps) to 2.0 min (32 atoms, 45 k-points, 6 steps) on 16 vCPUs (AMD EPYC), summing to 6.4 min.", "r²SCAN single point, 8 runs (spin-polarised): from 19 s (12 atoms, 169 k-points, cell with vacuum) to 2.4 min (24 atoms, 104 k-points, cell with vacuum) on 16 vCPUs (AMD EPYC), summing to 9.9 min.", "r²SCAN single point, 3 runs (4 atoms, spin-polarised): from 72 s (3,211 k-points) to 2.5 min (3,510 k-points) on 4 vCPUs (AMD EPYC), summing to 5.0 min.", "Together these used 5.2 vCPU-hours.", "These runs were for 6 cuts of its faces together."]}}